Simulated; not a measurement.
{"formula": "Rb4Mg3H10", "space_group": "Cmce", "property": "elastic stiffness", "method": {"name": "r²SCAN, from the stresses under strains of about 1% with the atoms relaxed, at 0 K", "program": "dft", "known_error": "In our tests of r²SCAN on semiconductors and insulators without moments, the bulk modulus was typically 6% from the measured one (167 crystals), and the shear modulus 4%, mostly too high (57)."}, "notes": ["The constants are the independent ones, in Voigt's notation, with x along a and y in the plane of a and b.", "The first three moduli are a polycrystal's, as Hill's means of Reuss's and Voigt's bounds, and they give the sound speeds and the Debye temperature. The hydrostatic bulk modulus is a single crystal's, in the limit of zero pressure. The minimum conductivity is Cahill's estimate of what vibrations alone would carry in the same solid fully disordered, at high temperature, and isn't the crystal's.", "An elastically stable crystal can still have unstable vibrations.", "The remaining notes are on the crystal's structure and ground state.", "The gap in r²SCAN is typically 20 to 30% too narrow, by our tests."], "values": {"bulk_modulus_GPa": 22.3, "shear_modulus_GPa": 16.2, "young_modulus_GPa": 39.2, "poisson_ratio": 0.21, "elastically_stable": true, "elastic_constants_GPa": {"C11": 48.6, "C12": 10.7, "C13": 8.7, "C22": 42.5, "C23": 13.3, "C33": 44.3, "C44": 17.5, "C55": 15.9, "C66": 13.9}, "density_g_per_cm3": 2.49, "hydrostatic_bulk_modulus_GPa": 22.3, "bulk_modulus_bounds_GPa": [22.3, 22.3], "shear_modulus_bounds_GPa": [16.1, 16.3], "universal_anisotropy_index": 0.06, "bulk_over_shear_modulus": 1.38, "young_moduli_along_x_y_z_GPa": [45.2, 37.1, 39.5], "linear_compressibilities_along_x_y_z_per_TPa": [14.5, 15.1, 15.2], "longitudinal_sound_speed_km_per_s": 4.2, "transverse_sound_speed_km_per_s": 2.55, "mean_sound_speed_km_per_s": 2.82, "debye_temperature_K": 329, "minimum_lattice_thermal_conductivity_W_per_m_K": 0.79}, "structure": {"cell": {"a": 6.004, "b": 14.091, "c": 13.393}, "sites": [["Rb", "8f", 0, 0.04, 0.3611], ["Rb", "8f", 0, 0.243, 0.1042], ["Mg", "4a", 0, 0, 0], ["Mg", "8f", 0, 0.1239, 0.844], ["H", "8e", 0.25, 0.3856, 0.25], ["H", "8f", 0, 0.0252, 0.1447], ["H", "8f", 0, 0.2426, 0.3554], ["H", "16g", 0.2135, 0.0988, 0.9616]], "relaxed_in": "r²SCAN", "starting_structure": "a calculated one from the Materials Project"}, "ground_state": {"method": "r²SCAN", "program": "dft", "energy_above_hull_meV_per_atom": 0, "magnetic_order": "none"}, "run_times": {"this_property": ["r²SCAN relaxation in a fixed cell for the elastic constants, 7 runs (34 atoms, 40 k-points): from 12 s (2 steps) to 31 s (4 steps) on 16 vCPUs (AMD EPYC), summing to 3.0 min."]}}